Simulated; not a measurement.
{"formula": "BaTi11O20", "space_group": "P-1", "property": "magnetic ground state among collinear orders", "method": {"name": "r²SCAN+U (U = 1.4 eV on Ti)", "program": "dft", "known_error": "On oxides and halides with a U in our tests, it told rightly whether a magnet has a net moment or is an antiferromagnet in 158 of 184, missed measured ordered moments by 0.3 μB on average, and gave an order to 10 of 11 that really have none. Its competing phases and elements may have used one too. Put on one zero, their energies agreed within 0.13 meV per atom in nine of ten, but about one magnetic run in fifty ended in another state."}, "notes": ["The moments are spins alone, and a site's is that within a sphere whose radius is about 0.4 of its atom's shortest bond.", "A label such as Ti1 counts that element's sites, in the structure's order.", "A U can give moments to a compound with one d electron that really has none, as it does the metal SrVO₃, and VO₂, whose ions really pair."], "caution": "Some of these results are doubtful; see the notes after them.", "values": {"magnetic_order": "antiferromagnetic", "kind_of_order_is_decided_in_this_method": true, "net_moment_μB_per_formula_unit": 0.0, "site_moments_μB": {"Ti1": [0.22, -0.22], "Ti2": [0.61, -0.61], "Ti3": [0.4, -0.4], "Ti4": [0.62, -0.62], "Ti5": [0.2, -0.2], "Ti6": [0.62, -0.62], "Ti7": [0.49, -0.49], "Ti8": [0.08, -0.08], "Ti9": [0.6, -0.6], "Ti10": [0.05, -0.05], "Ti11": [0.04, -0.04]}, "list_of_orders": [{"order": "spins opposed in all of the Ti1–Ti7 pairs at 2.98 Å, none of the Ti3–Ti6 pairs at 3.00 Å, none of the Ti2–Ti3 pairs at 3.02 Å, all of the Ti3–Ti6 pairs at 3.05 Å, none of the Ti1–Ti4 pairs at 3.08 Å, none of the Ti1–Ti9 pairs at 3.82 Å, all of the Ti4–Ti5 pairs at 4.12 Å and all of the Ti2–Ti6 pairs at 4.25 Å", "energy_meV_per_magnetic_atom": -3.3}, {"order": "the ground state's order (spins opposed in none of the Ti1–Ti7 pairs at 2.98 Å, all of the Ti3–Ti6 pairs at 3.00 Å, all of the Ti2–Ti3 pairs at 3.02 Å, none of the Ti3–Ti6 pairs at 3.05 Å, all of the Ti1–Ti4 pairs at 3.08 Å, all of the Ti1–Ti9 pairs at 3.82 Å, all of the Ti4–Ti5 pairs at 4.12 Å and all of the Ti2–Ti6 pairs at 4.25 Å)", "energy_meV_per_magnetic_atom": -3.2}, {"order": "spins opposed in all of the Ti1–Ti7 pairs at 2.98 Å, none of the Ti3–Ti6 pairs at 3.00 Å, none of the Ti2–Ti3 pairs at 3.02 Å, all of the Ti3–Ti6 pairs at 3.05 Å, none of the Ti1–Ti4 pairs at 3.08 Å, all of the Ti1–Ti9 pairs at 3.82 Å, all of the Ti4–Ti5 pairs at 4.12 Å and all of the Ti2–Ti6 pairs at 4.25 Å", "energy_meV_per_magnetic_atom": -1.6}, {"order": "parallel spins", "energy_meV_per_magnetic_atom": 0}]}, "structure": {"cell": {"a": 7.234, "b": 7.737, "c": 13.268, "alpha": 90.56, "beta": 92.77, "gamma": 103.36}, "sites": [["Ba", "2i", 0.0235, 0.2052, 0.2392], ["Ti", "2i", 0.1369, 0.3572, 0.7149], ["Ti", "2i", 0.1779, 0.5734, 0.0714], ["Ti", "2i", 0.183, 0.2847, 0.918], ["Ti", "2i", 0.1768, 0.4244, 0.4881], ["Ti", "2i", 0.1914, 0.0625, 0.5673], ["Ti", "2i", 0.1854, 0.9267, 1.0019], ["Ti", "2i", 0.1996, 0.8072, 0.4199], ["Ti", "2i", 0.4665, 0.5706, 0.2919], ["Ti", "2i", 0.4834, 0.7749, 0.6304], ["Ti", "2i", 0.4894, 0.7029, 0.8748], ["Ti", "2i", 0.492, 0.0635, 0.7941], ["O", "2i", -0.0048, 0.6008, 0.1728], ["O", "2i", 0.0058, 0.1231, 0.6685], ["O", "2i", -0.0047, 0.1655, 0.4728], ["O", "2i", -0.0034, 0.6774, 0.9734], ["O", "2i", 0.0035, 0.5512, 0.3971], ["O", "2i", 0.0287, 0.0465, 0.9061], ["O", "2i", 0.3163, 0.3209, 0.6004], ["O", "2i", 0.3218, 0.6759, 0.5158], ["O", "2i", 0.3215, 0.9588, 0.6666], ["O", "2i", 0.325, 0.5343, 0.9527], ["O", "2i", 0.3334, 0.1858, 0.0273], ["O", "2i", 0.3386, 0.8258, 0.1003], ["O", "2i", 0.3361, 0.8842, 0.8757], ["O", "2i", 0.3358, 0.2551, 0.7971], ["O", "2i", 0.3269, 0.393, 0.3738], ["O", "2i", 0.3326, 0.0516, 0.45], ["O", "2i", 0.3446, 0.4583, 0.1697], ["O", "2i", 0.3428, 0.5834, 0.7344], ["O", "2i", 0.3584, 0.7644, 0.3042], ["O", "2i", 0.386, 0.1238, 0.2348]], "relaxed_in": "r²SCAN+U (U = 1.4 eV on Ti)", "starting_structure": "a guess, made by putting other elements into another crystal's structure, and relaxing or resizing it with learned potentials"}, "ground_state": {"method": "r²SCAN+U", "program": "dft", "energy_above_hull_meV_per_atom": 0}, "notes_on_the_results": {"notes": ["By their coarse meshes of k-points, the list's energies can be several meV off.", "Spins are parallel out to 2.88 Å, and opposed in all of the Ti3–Ti6 pairs at 3.00 Å and in all of the Ti2–Ti3 pairs at 3.01 Å. That leaves out the Ti atoms with smaller moments. The pairs that O bridges at over 140° are Ti–O–Ti at 3.83 Å (169°) and 4.07 Å (167°), all parallel; and Ti–O–Ti at 4.12 Å (169°) and 4.22 Å (173°), all opposed.", "This is the lowest state found from 50 collinear starts. The list's distances and energies, per magnetic atom, are from rougher runs with fewer k-points, on the structure relaxed from parallel spins. With the two compared states relaxed and with the full k-points, this state lies 4.9 meV per magnetic atom below parallel spins. The order that is lowest in the list ends 0.4 meV per magnetic atom above this one. The list leaves out further states, from −1.4 up. The atoms that count as magnetic here are 6/11 of the Ti.", "The electrons with a U may settle in several states, and this is the lowest that a search found in this cell."]}}